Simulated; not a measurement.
{"formula": "Mn2Pd5Pt", "space_group": "Pbam", "property": "electric field gradients and quadrupole couplings", "method": {"name": "r²SCAN", "program": "our DFT code", "known_error": "These runs use our DFT code's usual PAW data, as the ground state did."}, "notes": ["The gradients are for atoms at rest. Vzz is the tensor's principal value of largest size. A coupling is the size of eQVzz/h, for the isotope's tabulated quadrupole moment Q (Stone, IAEA, INDC(NDS)-0833, 2021). A site's number counts its element's sites in the structure's order.", "Spin–orbit coupling is left out, which can move the gradients at and beside Pt. In our tests it moved some heavy elements' by next to nothing, and Bi's in Bi₂Se₃ by over half.", "We haven't compared a gradient at Pt with measurement, so the known error doesn't cover it.", "The gradients are those of the magnetic state, whose order, uneven filling of the orbitals or slight distortion can give a site a gradient or an asymmetry that the structure's symmetry forbids. Where it makes a site's atoms differ, the largest is given. An NQR line leaves out the hyperfine field of that order, which would split it.", "The remaining notes are on the crystal's structure and ground state.", "r²SCAN can give a metal moments that are too large, or that the real one lacks, and can choose the wrong order."], "caution": "Some of these results are doubtful; see the notes after them.", "structure": {"cell": {"a": 5.518, "b": 11.03, "c": 3.906}, "sites": [["Mn", "4g", 0.249, 0.3757, 0], ["Pd", "2b", 0, 0, 0.5], ["Pd", "4g", 0.2501, 0.6251, 0], ["Pd", "4h", 0.0009, 0.2502, 0.5], ["Pt", "2d", 0, 0.5, 0.5]], "relaxed_in": "r²SCAN", "starting_structure": "a calculated one from the Alexandria database"}, "values": {"sites": {"Mn": {"Vzz_1e21_V_per_m2": 0.34, "asymmetry": 0.14, "isotope": "55Mn", "quadrupole_coupling_size_MHz": 2.69, "highest_NQR_line_MHz": 0.805}, "Pd1": {"Vzz_1e21_V_per_m2": -2.06, "asymmetry": 0.4, "isotope": "105Pd", "quadrupole_coupling_size_MHz": 32.9, "highest_NQR_line_MHz": 9.58}, "Pd2": {"Vzz_1e21_V_per_m2": -1.94, "asymmetry": 0.13, "isotope": "105Pd", "quadrupole_coupling_size_MHz": 30.9, "highest_NQR_line_MHz": 9.24}, "Pd3": {"Vzz_1e21_V_per_m2": -1.78, "asymmetry": 0.18, "isotope": "105Pd", "quadrupole_coupling_size_MHz": 28.5, "highest_NQR_line_MHz": 8.48}, "Pt": {"Vzz_1e21_V_per_m2": -3.55, "asymmetry": 0.14, "Vzz_axis": "at 47° to its shortest bond (to Pd)"}}}, "ground_state": {"method": "r²SCAN", "program": "our DFT code", "energy_above_hull_meV_per_atom": 2, "magnetic_order": "ferromagnetic"}, "notes_on_the_results": {"notes": ["At Pt, a coarser mesh of k-points changes the gradient by 5%.", "Among the atoms of Pt, Vzz lies along 2 different directions.", "By Löwdin's projections in our DFT code, Pt's d orbitals hold 9.10 electrons, and dxy + dx²−y² − (dxz + dyz)/2 − dz² is +0.06, with z along the axis of Vzz. These counts move charge from anions to cations, so they compare only between sites with like neighbours, and to about 0.03 electron. A positive imbalance makes Vzz more positive, but uneven p orbitals, which aren't counted, often outweigh it.", "The gradient at Pd1, Pd2, Pd3 and Pt is what is left of large parts that cancel. In our repeats of gradients over 0.3 × 10²¹ V/m² that passed our other checks, our DFT code's and VASP's sizes differed by over a quarter at 3 of 36 sites of Pd.", "At Mn, Pd1, Pd2 and Pd3, a coarser mesh of k-points may change the gradient by up to a quarter, or by 0.04 × 10²¹ V/m² where it is small."]}, "run_times": {"this_property": ["Our DFT code, r²SCAN single point with electric field gradients (16 atoms, 800 k-points, spin-polarised): 3.9 min on 16 vCPUs (Intel Xeon).", "Our DFT code, r²SCAN single point with electric field gradients on a coarser k-mesh as a check (16 atoms, 378 k-points, spin-polarised): 2.2 min on 16 vCPUs (Intel Xeon).", "Our DFT code, r²SCAN single point (16 atoms, 420 k-points, spin-polarised): 67 s on 16 vCPUs (AMD EPYC).", "Together these used 1.9 vCPU-hours."]}}